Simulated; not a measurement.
{"series": "Wet etching by water, with no further water molecules: MO₂(OH)–OMO₂OH", "what_changes": "the element M", "about": "These values are gathered from the members' own records, and the series may have further members that aren't given here. A pair of members is compared in the methods that have both. The methods disagree on it if two put it in opposite orders, each by more than any stated margin, and it's otherwise too close to tell if one is within that margin. Signs are counted likewise. A percentage is null where the mean size is within the margin. Agreement between methods doesn't show that they're right.", "quantities": [{"quantity": "the free-energy barrier at 25 °C, in kJ/mol, as the largest rise from the separate reactants, their complex or an intermediate", "methods_and_checks": ["Each cluster is a free molecule, whose name gives the bond that breaks after a dash, or as atoms 1 and 2 of its SMILES, and one step's rate isn't a film's etch rate. The functionals' values are def2-TZVPD single points by PySCF 2.15.1, in SMD water unless another continuum is named, on B3LYP-D4's structures, which a learned potential proposed, and with B3LYP-D4's vibrations. Any CCSD(T) is Psi4 1.11's DLPNO, with MP2's correction to the basis limit and ωB97M-V's solvation. The separate reactants are the cluster alone, and the etchant with its waters, each at 1 mol/L but for water, which is pure. Every method's barrier is along the path whose top is the lowest found by ωB97M-V, though it may start from a minimum beside that path, and every method's highest free energy is on that same path, which needn't be the lowest by the other methods. These calculations missed their check against measurements. ωB97M-V's barriers are 13 kJ/mol (17%) off on average for molecules in water, and order 49 of 53 clearly different pairs rightly, but its differences are about as far off as the measured ones are large. Against films' etch rates it's 27 kJ/mol (30%) off for Si, Ge and their compounds, and 44 (54%) too low for metals' oxides. It orders only 24 of 35 clear pairs of films rightly, and wrongly makes nitride faster than silica in dilute HF, and Ge slower than Si in H₂O₂.", "A metal starts with at most four neighbours here, fewer than it has in many solids, and so may react far more easily than its film. Its levels include its uptake of water, which is taken to be fast, so they aren't like for like with a nonmetal's. It can take up only the case's own few waters, which it shares with any second metal, so it may still have too few."], "members": [{"member": "MoO₂(OH)–OMoO₂OH", "note": "Hydrolysis.", "ωB97M-V": 32.5, "PBE0-D3(BJ)": 35.1, "r²SCAN-D4": 31.4, "LC-ωPBE-D3(BJ)": 35.2, "ωB97M-V in C-PCM": 47.1}, {"member": "WO₂(OH)–OWO₂OH", "note": "Hydrolysis.", "ωB97M-V": 25.5, "PBE0-D3(BJ)": 25.8, "r²SCAN-D4": 23.9, "LC-ωPBE-D3(BJ)": 27.8, "ωB97M-V in C-PCM": 54.6}], "agreement": {"margin": 4.0, "all methods": {"on_each_member's_sign": {"agree": 2, "disagree": 0}, "on_each_pair's_order": {"agree": 0, "disagree": 1}}, "PBE0-D3(BJ) against ωB97M-V": {"on_each_member's_sign": {"agree": 2, "disagree": 0}, "on_each_pair's_order": {"agree": 1, "disagree": 0}, "mean_difference": 1.45, "mean_absolute_difference_as_percent_of_the_mean_size": 5.0, "mean_absolute_difference_in_changes_between_members_as_percent_of_their_mean_size": 32.9}, "r²SCAN-D4 against ωB97M-V": {"on_each_member's_sign": {"agree": 2, "disagree": 0}, "on_each_pair's_order": {"agree": 1, "disagree": 0}, "mean_difference": -1.35, "mean_absolute_difference_as_percent_of_the_mean_size": 4.7, "mean_absolute_difference_in_changes_between_members_as_percent_of_their_mean_size": 7.1}, "LC-ωPBE-D3(BJ) against ωB97M-V": {"on_each_member's_sign": {"agree": 2, "disagree": 0}, "on_each_pair's_order": {"agree": 1, "disagree": 0}, "mean_difference": 2.5, "mean_absolute_difference_as_percent_of_the_mean_size": 8.6, "mean_absolute_difference_in_changes_between_members_as_percent_of_their_mean_size": 5.7}, "ωB97M-V in C-PCM against ωB97M-V": {"on_each_member's_sign": {"agree": 2, "disagree": 0}, "on_each_pair's_order": {"agree": 0, "disagree": 1}, "mean_difference": 21.9, "mean_absolute_difference_as_percent_of_the_mean_size": 75.3, "mean_absolute_difference_in_changes_between_members_as_percent_of_their_mean_size": 207.1}}}, {"quantity": "the path's highest free energy above the separate reactants at 25 °C, in kJ/mol", "methods_and_checks": ["Each cluster is a free molecule, whose name gives the bond that breaks after a dash, or as atoms 1 and 2 of its SMILES, and one step's rate isn't a film's etch rate. The functionals' values are def2-TZVPD single points by PySCF 2.15.1, in SMD water unless another continuum is named, on B3LYP-D4's structures, which a learned potential proposed, and with B3LYP-D4's vibrations. Any CCSD(T) is Psi4 1.11's DLPNO, with MP2's correction to the basis limit and ωB97M-V's solvation. The separate reactants are the cluster alone, and the etchant with its waters, each at 1 mol/L but for water, which is pure. Every method's barrier is along the path whose top is the lowest found by ωB97M-V, though it may start from a minimum beside that path, and every method's highest free energy is on that same path, which needn't be the lowest by the other methods. These calculations missed their check against measurements. ωB97M-V's barriers are 13 kJ/mol (17%) off on average for molecules in water, and order 49 of 53 clearly different pairs rightly, but its differences are about as far off as the measured ones are large. Against films' etch rates it's 27 kJ/mol (30%) off for Si, Ge and their compounds, and 44 (54%) too low for metals' oxides. It orders only 24 of 35 clear pairs of films rightly, and wrongly makes nitride faster than silica in dilute HF, and Ge slower than Si in H₂O₂.", "A metal starts with at most four neighbours here, fewer than it has in many solids, and so may react far more easily than its film. Its levels include its uptake of water, which is taken to be fast, so they aren't like for like with a nonmetal's. It can take up only the case's own few waters, which it shares with any second metal, so it may still have too few."], "members": [{"member": "MoO₂(OH)–OMoO₂OH", "ωB97M-V": 32.5, "PBE0-D3(BJ)": 35.1, "r²SCAN-D4": 30.2, "LC-ωPBE-D3(BJ)": 35.2, "ωB97M-V in C-PCM": 47.1}, {"member": "WO₂(OH)–OWO₂OH", "ωB97M-V": 25.0, "PBE0-D3(BJ)": 25.8, "r²SCAN-D4": 19.6, "LC-ωPBE-D3(BJ)": 27.8, "ωB97M-V in C-PCM": 45.3}], "agreement": {"margin": 4.0, "all methods": {"on_each_member's_sign": {"agree": 2, "disagree": 0}, "on_each_pair's_order": {"agree": 0, "disagree": 0, "too_close_to_tell": 1}}, "PBE0-D3(BJ) against ωB97M-V": {"on_each_member's_sign": {"agree": 2, "disagree": 0}, "on_each_pair's_order": {"agree": 1, "disagree": 0}, "mean_difference": 1.7, "mean_absolute_difference_as_percent_of_the_mean_size": 5.9, "mean_absolute_difference_in_changes_between_members_as_percent_of_their_mean_size": 24.0}, "r²SCAN-D4 against ωB97M-V": {"on_each_member's_sign": {"agree": 2, "disagree": 0}, "on_each_pair's_order": {"agree": 1, "disagree": 0}, "mean_difference": -3.85, "mean_absolute_difference_as_percent_of_the_mean_size": 13.4, "mean_absolute_difference_in_changes_between_members_as_percent_of_their_mean_size": 41.3}, "LC-ωPBE-D3(BJ) against ωB97M-V": {"on_each_member's_sign": {"agree": 2, "disagree": 0}, "on_each_pair's_order": {"agree": 1, "disagree": 0}, "mean_difference": 2.75, "mean_absolute_difference_as_percent_of_the_mean_size": 9.6, "mean_absolute_difference_in_changes_between_members_as_percent_of_their_mean_size": 1.3}, "ωB97M-V in C-PCM against ωB97M-V": {"on_each_member's_sign": {"agree": 2, "disagree": 0}, "on_each_pair's_order": {"agree": 0, "disagree": 0, "too_close_to_tell": 1}, "mean_difference": 17.4, "mean_absolute_difference_as_percent_of_the_mean_size": 60.7, "mean_absolute_difference_in_changes_between_members_as_percent_of_their_mean_size": 76.0}}}, {"quantity": "the free energy of the whole reaction with the neutral reagent, between separate molecules with no explicit water at 25 °C, in kJ/mol", "methods_and_checks": ["Each cluster is a free molecule, whose name gives the bond that breaks after a dash, or as atoms 1 and 2 of its SMILES, and one step's rate isn't a film's etch rate. The functionals' values are def2-TZVPD single points by PySCF 2.15.1, in SMD water unless another continuum is named, on B3LYP-D4's structures, which a learned potential proposed, and with B3LYP-D4's vibrations. Any CCSD(T) is Psi4 1.11's DLPNO, with MP2's correction to the basis limit and ωB97M-V's solvation. The separate reactants are the cluster alone, and the etchant with its waters, each at 1 mol/L but for water, which is pure.", "Against eight measured equilibria, ωB97M-V's net reactions are 28 kJ/mol (109%) too favourable for the four in which HF replaces a borate's OH, and 6 (47%) off on average for the rest."], "members": [{"member": "MoO₂(OH)–OMoO₂OH", "ωB97M-V": 1.7, "PBE0-D3(BJ)": 5.8, "r²SCAN-D4": 2.4, "LC-ωPBE-D3(BJ)": 6.6, "CCSD(T)": 15.6, "ωB97M-V in C-PCM": -2.0}, {"member": "WO₂(OH)–OWO₂OH", "ωB97M-V": 1.2, "PBE0-D3(BJ)": 3.6, "r²SCAN-D4": 1.2, "LC-ωPBE-D3(BJ)": 4.3, "CCSD(T)": 12.2, "ωB97M-V in C-PCM": -3.8}], "agreement": {"margin": 4.0, "all methods": {"on_each_member's_sign": {"agree": 0, "disagree": 0, "too_close_to_tell": 2}, "on_each_pair's_order": {"agree": 0, "disagree": 0, "too_close_to_tell": 1}}, "PBE0-D3(BJ) against ωB97M-V": {"on_each_member's_sign": {"agree": 0, "disagree": 0, "too_close_to_tell": 2}, "on_each_pair's_order": {"agree": 0, "disagree": 0, "too_close_to_tell": 1}, "mean_difference": 3.25, "mean_absolute_difference_as_percent_of_the_mean_size": null, "mean_absolute_difference_in_changes_between_members_as_percent_of_their_mean_size": null}, "r²SCAN-D4 against ωB97M-V": {"on_each_member's_sign": {"agree": 0, "disagree": 0, "too_close_to_tell": 2}, "on_each_pair's_order": {"agree": 0, "disagree": 0, "too_close_to_tell": 1}, "mean_difference": 0.35, "mean_absolute_difference_as_percent_of_the_mean_size": null, "mean_absolute_difference_in_changes_between_members_as_percent_of_their_mean_size": null}, "LC-ωPBE-D3(BJ) against ωB97M-V": {"on_each_member's_sign": {"agree": 0, "disagree": 0, "too_close_to_tell": 2}, "on_each_pair's_order": {"agree": 0, "disagree": 0, "too_close_to_tell": 1}, "mean_difference": 4.0, "mean_absolute_difference_as_percent_of_the_mean_size": null, "mean_absolute_difference_in_changes_between_members_as_percent_of_their_mean_size": null}, "CCSD(T) against ωB97M-V": {"on_each_member's_sign": {"agree": 0, "disagree": 0, "too_close_to_tell": 2}, "on_each_pair's_order": {"agree": 0, "disagree": 0, "too_close_to_tell": 1}, "mean_difference": 12.4, "mean_absolute_difference_as_percent_of_the_mean_size": null, "mean_absolute_difference_in_changes_between_members_as_percent_of_their_mean_size": null}, "ωB97M-V in C-PCM against ωB97M-V": {"on_each_member's_sign": {"agree": 0, "disagree": 0, "too_close_to_tell": 2}, "on_each_pair's_order": {"agree": 0, "disagree": 0, "too_close_to_tell": 1}, "mean_difference": -4.35, "mean_absolute_difference_as_percent_of_the_mean_size": null, "mean_absolute_difference_in_changes_between_members_as_percent_of_their_mean_size": null}}}]}